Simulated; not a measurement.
{"formula": "TlAuUSe3", "space_group": "Cmcm", "property": "refractive index and optical absorption", "method": {"name": "r²SCAN+rVV10 by independent particles, moved to HSE06's gap, without excitons, local fields, phonons or spin–orbit coupling", "program": "dft", "known_error": "We have no test on magnets, and in our tests on 54 other crystals with direct gaps over 1.2 eV, it missed the refractive index measured below the gap by 3% on average."}, "notes": ["Spin–orbit coupling, which is left out, splits a partly filled f shell, and may change the gap and this spectrum markedly.", "The onsets share the error of HSE06's gap. We have no test on such magnets, and in our tests on four magnetic dioxides of actinides HSE06 missed the measured gap by 0.3 eV on average.", "Coordinates of k are in the reciprocal axes of the conventional cell.", "The remaining notes are on the crystal's structure and ground state.", "A partly filled 5f shell has several states in r²SCAN, and a calculation can end in one that is up to 0.1 eV per atom above the lowest, with another gap and another ranking of the magnetic orders.", "The ground state's moments on uranium are the spins alone, without the orbital moments that spin–orbit coupling brings. The real moments on uranium, and their order, may be quite different, or they may vanish.", "r²SCAN puts the filled 5f levels of uranium too high and the empty ones too low, so the real gap may be much wider than r²SCAN's.", "The ground state's two gaps alone don't show whether spin–orbit coupling has inverted the bands.", "With spin–orbit coupling a gap in r²SCAN+rVV10 is usually too narrow, unless the bands are inverted, so it needn't be nearer the real one than the gap without.", "r²SCAN+rVV10 can choose the wrong magnetic order, or give one to a crystal that really has none."], "caution": "The crystal's structure or ground state is in some doubt; see the notes after the results.", "values": {"refractive_index_at_long_wavelengths": 2.88, "electronic_permittivity": 8.29, "refractive_index_at_589_nm": 3.39, "refractive_index_at_589_nm_by_polarisation": {"along a": 3.41, "along b": 3.12, "along c": 3.64}, "birefringence_at_long_wavelengths": 0.181, "birefringence_at_589_nm": 0.518, "abbe_number": null, "onset_of_direct_absorption_at_1_per_μm_eV": 2.05, "onset_above_band_gap_eV": 0.56, "onset_of_direct_absorption_at_10_per_μm_eV": 2.23, "direct_absorption_at_589_nm_per_μm": 2.3, "efficiency_of_an_ideal_solar_cell_0.5_μm_thick_by_direct_absorption_percent": 13.8}, "structure": {"cell": {"a": 4.13, "b": 14.342, "c": 10.721}, "sites": [["Tl", "4c", 0, 0.2466, 0.25], ["Au", "4c", 0, 0.5498, 0.25], ["U", "4a", 0, 0, 0], ["Se", "4c", 0, 0.9301, 0.25], ["Se", "8f", 0, 0.3636, 0.5418]], "relaxed_in": "r²SCAN+rVV10", "starting_structure": "a calculated one from the Open Quantum Materials Database"}, "ground_state": {"method": "r²SCAN+rVV10", "program": "dft", "energy_above_hull_meV_per_atom": 0, "magnetic_order": "ferromagnetic", "kind_of_order_is_decided_in_this_method": false}, "notes_on_the_results": {"notes": ["Every transition is moved up by 1.36 eV, which makes the least direct gap 1.93 eV, as in HSE06. The band gap in HSE06 is 1.49 eV, and without phonons nothing is absorbed between the two.", "The transition across r²SCAN+rVV10's least direct gap, at a point near k = (0.33, 1, 0), is forbidden or nearly so: its Kane energy 2|p|²/m is under 0.01 eV. The first transition at that point whose mean Kane energy is 1 eV or more lies 2.38 eV higher.", "The polarisations' onsets lie close together: their spread, from where one reaches 1 per μm to where all do, is 0.06 eV.", "Up to 9 eV, the mean ε₂, smoothed by 0.1 eV, has peaks of 2.9 at 2.3 eV and 13 at 5.2 eV.", "Light of 589 nm lies above the direct gap, so the index there is the real part of a complex one, which we haven't tested and which can change fast with the wavelength. The mean index doesn't rise from 656 nm to 486, where it is 3.18 and 3.02, so it has no Abbe number.", "Sunlight (AM1.5G) offers 29.3 mA/cm² above the band gap of 1.49 eV, of which a film 500 nm thick on a mirror, with no reflection at its front, absorbs 12.8 by direct transitions. With only the radiative loss of a perfect absorber with that gap, a film's efficiency would be 13.8%. With so indirect a gap a real film also absorbs with a phonon's help, as silicon does, and could be far more efficient. That is as uncertain as the absorption near the edge.", "The shift exceeds the gap that it corrects, so the strength of the absorption near the edge is uncertain. Where that absorption is strong, the index is uncertain too, even at long wavelengths. In a magnet one shift for all transitions is crude, and those within an ion's own shell, which colour many such crystals, are missing. With Tl and uranium, spin–orbit coupling could lower the edge by anything from almost nothing to about 1.2 eV, and no value from this spectrum is corrected for that. If p, d or f levels of Tl, Au and uranium form a band edge, spin–orbit coupling mixes them, which can brighten a weak or forbidden transition, though not one that parity forbids. r²SCAN+rVV10 misplaces the f levels of uranium, so the transitions from or to them are unreliable.", "The remaining notes are on the crystal's structure and ground state.", "The magnetic order is undecided, since the lowest states are too close to rank with confidence.", "The gap depends on the order: in r²SCAN+rVV10 and on the same k-points, another state, with opposed spins and no net moment, has a gap that is 0.26 eV wider."]}, "run_times": {"this_property": ["HSE06 single point with band energies, 2 runs (12 atoms, 24 k-points, bands at 4 k-points, spin-polarised): 7.5 to 18 min each on 16 vCPUs.", "PBEsol+U single point, 2 runs (12 atoms, 10 k-points, spin-polarised): 16 to 67 s each on 4 vCPUs (Intel Xeon).", "PBEsol+U search for the lowest filling of the orbitals (12 atoms, 10 k-points, spin-polarised, light settings): 2.6 min on 4 vCPUs (Intel Xeon).", "r²SCAN+rVV10 single point with independent-particle optics, 2 runs (12 atoms, 144 k-points, spin-polarised): 8.4 min (1 k-point for the optics, 43 empty bands) and 12 min (82 empty bands, k·p interpolation between the k-points) on 16 vCPUs (Intel Xeon).", "Together these used 13 vCPU-hours."]}}